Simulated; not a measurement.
{"formula": "CaMoN3", "space_group": "C2/m", "property": "electric field gradients and quadrupole couplings", "method": {"name": "r²SCAN", "program": "dft", "known_error": "In our tests on 74 crystals, 83 quadrupole couplings of various elements lay typically 10% from the measured ones, and within 25% four times in five, though small ones can be far off."}, "notes": ["The gradients are for atoms at rest. Vzz is the tensor's principal value of largest size. A coupling is the size of eQVzz/h, for the isotope's tabulated quadrupole moment Q (Stone, IAEA, INDC(NDS)-0833, 2021). A site's number counts its element's sites in the structure's order.", "The remaining notes are on the crystal's structure and ground state.", "The gap in r²SCAN is typically 20 to 30% too narrow, by our tests."], "caution": "Some of these results are doubtful; see the notes after them.", "values": {"sites": {"Ca": {"Vzz_1e21_V_per_m2": 3.7, "asymmetry": 0.28, "isotope": "43Ca", "quadrupole_coupling_size_MHz": 3.65, "highest_NQR_line_MHz": 0.777}, "Mo": {"Vzz_1e21_V_per_m2": 13.2, "asymmetry": 0.59, "isotope": "95Mo", "quadrupole_coupling_size_MHz": 7.01, "highest_NQR_line_MHz": 1.98}, "N1": {"Vzz_1e21_V_per_m2": -1.23, "asymmetry": 0.68, "Vzz_axis": "at 67° to its shortest bond (to Mo)", "isotope": "14N", "quadrupole_coupling_size_MHz": 0.608, "highest_NQR_line_MHz": 0.56}, "N2": {"Vzz_1e21_V_per_m2": -2.36, "asymmetry": 0.51, "Vzz_axis": "towards a neighbouring Mo", "isotope": "14N", "quadrupole_coupling_size_MHz": 1.17, "highest_NQR_line_MHz": 1.02}, "N3": {"Vzz_1e21_V_per_m2": -5.86, "asymmetry": 0.8, "Vzz_axis": "at 83° to its shortest bond (to N)", "isotope": "14N", "quadrupole_coupling_size_MHz": 2.9, "highest_NQR_line_MHz": 2.75}}}, "structure": {"cell": {"a": 12.263, "b": 3.693, "c": 6.378, "beta": 104.81}, "sites": [["Ca", "4i", 0.1234, 0, 0.3312], ["Mo", "4i", 0.3492, 0, 0.1418], ["N", "4i", 0.1783, 0, 0.9859], ["N", "4i", 0.3437, 0, 0.415], ["N", "4i", 0.4973, 0, 0.8916]], "relaxed_in": "r²SCAN", "starting_structure": "a calculated one from the Materials Project"}, "ground_state": {"method": "r²SCAN", "program": "dft", "energy_above_hull_meV_per_atom": 115, "magnetic_order": "none"}, "notes_on_the_results": {"notes": ["By Löwdin's projections, N1's p orbital along the axis of Vzz holds 1.49 electrons, and the two across it 1.36 each on average; N2's p orbital along the axis of Vzz holds 1.35 electrons, and the two across it 1.36 each on average; N3's p orbital along the axis of Vzz holds 1.48 electrons, and the two across it 1.23 each on average. These counts move charge from anions to cations, so they compare only between sites with like neighbours, and to about 0.03 electron. In our tests such counts followed large changes of a gradient, but not always those of about 10%.", "Where the asymmetry is near 1, Vzz's sign and axis say little.", "The remaining notes are on the crystal's structure and ground state.", "Learned potentials relaxed some other structures of this formula and put them higher, and DFT didn't calculate them, so one may still be lower."]}, "run_times": {"this_property": ["r²SCAN single point with electric field gradients (10 atoms, 288 k-points): 15 s on 4 vCPUs (AMD EPYC).", "r²SCAN single point (10 atoms, 288 k-points): 21 s on 4 vCPUs (AMD EPYC).", "Together these used 2.4 vCPU-minutes."]}}